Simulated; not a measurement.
{"property": "adsorption energy", "adsorbate": "H2", "adsorbate_name": "hydrogen", "adsorbate_formula": "H2", "surface": "bare Cu(111)", "series": ["Adsorption of light diatomic gases on bare Cu(111), changing the molecule", "Adsorption of H2 on the close-packed faces of bare metals, changing the metal", "Adsorption of H2 on the metals, nitrides and oxides that meet in selective deposition, changing the surface"], "definition": "The energy of the slab with one adsorbate, less those of the relaxed clean slab and the free adsorbate, so that a negative one means binding. It has no zero-point, thermal or spin–orbit term.", "method": "Plane-wave PAW DFT, with a dipole correction and Gaussian smearing of 0.2 eV, extrapolated to none. r²SCAN+rVV10 relaxed the slabs at a cutoff of 570 eV with a shifted 2×2 mesh, and their energies are single points with a shifted 4×4 mesh. rev-vdW-DF2 and vdW-DF2 each relaxed the lowest structure and its references again, with no search of its own (so a looser form may be lower in it) and with the slab scaled to its own lattice, at 510 eV (570 for vdW-DF2). The free adsorbate is in a box, at Γ with 0.01 eV of smearing. The DFT code's cutoffs are the middle of a smooth edge, and its single points have its search for lower electronic states. The slab's runs have no spin.", "slab": "The slab was cut from the bulk crystal, with 4 atomic layers. The lowest 2 are held at the bulk's places. Its cell has 64 Cu, and one adsorbate on one side, which is 1.14 per nm².", "search": "The learned potential PET-MAD with D3 and another learned potential proposed poses from 208 starts and 24 further moves. DFT took a few steps in 10 trials, and went on to relax 5. The search was for the whole molecule, and didn't look for its reactions, whose products may lie much lower. Starts were put in contact, so a barrier may lie between the gas and a structure here.", "known_errors": "Against 16 measured energies of NH₃ and small organic molecules on Cu, Ag, Au and Pt, r²SCAN+rVV10 failed our check. It missed them by 0.22 eV on average (31% of their mean), always binding too strongly, and changes between like cases by 0.22 eV (42%). The other methods' errors in the energies were 11% in rev-vdW-DF2, 34% in vdW-DF2 and 55% in RPBE (4 cases). Against the RPA on its own structures, on Cu, Ru, Mo and TiN, r²SCAN+rVV10 bound molecules more strongly by 0.42 eV on average (44%, in 38 cases), and atoms and radicals by 0.45 eV (12%, in 17). rev-vdW-DF2 did so by 21% and 13%. In 70 random cases, two searches that were at least as thorough as this one differed by over 0.05 eV in five (by up to 1.2 eV, or about 50%), and in a sixth only one of them found a minimum with the molecule whole. So a lower structure is missed in a few per cent or more. In 25 cases, 1.3 to 2 times the area moved the energy by 0.02 eV on average (1%), and 0.19 at most. On ten metallic faces two more held layers moved CO's and O's energies by 0.06 eV on average (2%), and by 0.13 at most.", "adsorption_energy_eV": {"r²SCAN+rVV10": -0.04, "rev-vdW-DF2": -0.04, "vdW-DF2": -0.05}, "agreement": "The 3 functionals agree on the sign. They span 0.01 eV, where r²SCAN+rVV10's value is nearly zero.", "lower_product_from_another_start": {"about": "So in r²SCAN+rVV10 the whole adsorbate is at best metastable. The barrier to this wasn't calculated and may be high, and other products may lie lower.", "binding": "It is split into 2 × H (bonded to the surface's Cu). Within the adsorbate 1 H–H bond opened.", "energy_from_the_same_zero_eV": {"r²SCAN+rVV10": -0.35, "rev-vdW-DF2": -0.07, "vdW-DF2": 0.46}}, "in_r²SCAN+rVV10": {"geometry": {"about": "A bond here is a distance within 0.4 Å of the sum of two covalent radii, or 0.3 Å with H.", "binding": "No atom of it is within bonding distance of the surface, and it has no ordinary hydrogen bond.", "pair_that_comes_nearest_to_a_bond_ang": {"adsorbate H to surface Cu": 2.83}, "height_of_its_lowest_H_over_the_outermost_Cu_ang": 2.79, "its_most_changed_bonds_free_and_adsorbed_ang": {"H–H": [[0.741, 0.746]]}, "largest_move_in_the_slab_but_for_H_ang": {"Cu": 0.0}, "shortest_distance_to_its_periodic_images_ang": 9.99}, "parts_of_the_energy_eV": {"straining_the_slab": 0.0, "straining_the_adsorbate": 0.0, "joining_the_two_in_those_shapes": -0.04}, "rVV10's_term_within_the_whole_eV": -0.04, "bader_charges_e": {"net_on_the_adsorbate's_atoms": -0.02}, "dipole_of_the_free_adsorbate_debye": 0.0, "work_function_clean_and_covered_eV": [4.93, 4.87], "d_band_centre_of_the_clean_site_from_the_fermi_level_eV": {"Cu": -2.6}, "vibrations": {"about": "Harmonic and unscaled. The slab is fixed. Modes against the surface are rough, and those under 100 cm⁻¹ aren't listed.", "free_per_cm": [4434], "adsorbed_per_cm": [4345, 142, 132, 119], "change_of_zero_point_energy_on_adsorption_eV": 0.02}, "other_relaxed_structures": [{"binding": "2 of its H are each bonded to 1 Cu of the surface.", "closest_bonds": ["adsorbate H to surface Cu, 1.84 Å", "adsorbate H to surface Cu, 1.84 Å"], "energy_from_the_same_zero_eV": 0.04}], "structure": {"about": "In Å, from the slab's nearest atom, with z along the outward normal.", "cell_ang": [[10.07, 0.0, 0.0], [-5.035, 8.721, 0.0], [0.0, 0.0, 23.0]], "adsorbate": ["H -0.16 0.34 3.53", "H -0.20 0.43 2.79"], "nearest_atoms_of_the_slab": ["Cu 0.00 0.00 0.00", "Cu -1.26 2.18 0.00", "Cu 1.26 2.18 0.00", "Cu -2.52 0.00 0.00", "Cu 2.52 0.00 0.00", "Cu -1.26 -2.18 0.00", "Cu 1.26 -2.18 0.00", "Cu 0.00 4.36 0.00", "Cu -3.78 2.18 0.00", "Cu -1.25 0.72 -2.03"]}}, "as_the_other_functionals_relaxed_it": {"rev-vdW-DF2": {"lattice_longer_by_percent": 1.3, "distance_from_its_H_to_Cu_ang": 3.1}, "vdW-DF2": {"lattice_longer_by_percent": 5.4, "distance_from_its_H_to_Cu_ang": 3.16}}, "orbital_levels_from_the_vacuum_eV": {"about": "An empty level within 1.2 eV of the vacuum is left out.", "r²SCAN+rVV10": {"free_adsorbate": {"highest_filled": -10.78}}}, "runs_below": "They are those on the slab with its adsorbate, and any that ran out of memory. The references' had like inputs, and are left out with their warnings. The first steps were stopped after six on purpose, which the DFT code can call a failure.", "run_times": ["relaxations with a learned potential, and not DFT (66 atoms): 15 s on one shared H100.", "search for poses with the learned potential PET-MAD-S 1.6.0 and D3 (66 atoms): 610 s on 16 vCPUs (AMD EPYC).", "r²SCAN+rVV10 first steps from several poses in the DFT code, 3 runs (66 atoms): 246 to 668 s each on 8 vCPUs (AMD EPYC, Intel Xeon).", "r²SCAN+rVV10 relaxation, 3 runs (66 atoms): 62 to 159 s each on 8 vCPUs (AMD EPYC).", "r²SCAN+rVV10 forces at displaced structures, for vibrations, in the DFT code (66 atoms): 703 s on 8 vCPUs (AMD EPYC).", "r²SCAN+rVV10 single point, 5 runs (66 atoms): 328 to 717 s each on 8 vCPUs (AMD EPYC).", "rev-vdW-DF2 relaxation, 2 runs (66 atoms): 74 to 162 s each on 8 vCPUs (AMD EPYC).", "rev-vdW-DF2 single point, 2 runs (66 atoms): 94 s each on 8 vCPUs (AMD EPYC, Intel Xeon).", "vdW-DF2 relaxation, 2 runs (66 atoms): 97 to 234 s each on 8 vCPUs (AMD EPYC).", "vdW-DF2 single point, 2 runs (66 atoms): 66 to 76 s each on 16 vCPUs (AMD EPYC)."]}